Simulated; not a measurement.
{"film": "amorphous SiBCN with 8% H", "guest": "Re", "charge": "0", "method": "Plane-wave PAW DFT in our DFT code, at Γ, in fixed periodic cells with one added atom of the guest. Many starts were proposed by a learned potential, and r²SCAN found every structure here, with a cutoff of 330 eV, coarse grids and a held total spin. Energies are single points at those structures, with a free spin and the program's search for lower electronic states, in r²SCAN, r²SCAN+rVV10 and PBEsol at 570 eV, and in HSE06 and DD-PBE0 at 510 eV. (The cutoffs are smooth, and the program's warnings quote their upper ends, 10% higher.) Another method may prefer another site, spin or path than r²SCAN's. DD-PBE0 is PBE0 with 1/ε∞ of exact exchange, here 0.27. A full shell with a wide gap was tested for a magnetic state only in r²SCAN. There is no spin–orbit coupling, and no thermal or zero-point term. A cell's highest filled and lowest empty Kohn–Sham levels are given where they lie at the guest, shifted for its images, which can put them outside the gap.", "cells": "The film is modelled by 5 periodic cells, with no surface, which were chosen from 12 for a low energy and a wide gap. Each was built from chosen groups, with no dangling bond, by Wooten, Winer and Weaire's bond switching on our own rough springs, at a chosen 2.3 g/cm³, so its chemistry is assumed, and a deposited film has more defects. The learned potential PET-MAD-S 1.6 then relaxed each, with or without a brief anneal, and kept whichever of 20 or more local disturbances lowered it, and r²SCAN+rVV10 relaxed it to zero stress. This record uses 3 of them. Once relaxed, the first has a threefold Si, a twofold B and two threefold C, and the second a twofold N.", "check_against_measurements": "This film and charge haven't been checked. In the method's main check, which it missed, singly charged ions' barriers in SiO₂ and As₂Se₃ were about a quarter too low. Six looser comparisons were from 56% too low to 31% too high, and four disputed or doubtful measurements were missed by factors of 2 to 9.", "known_errors": "Cells' barriers scatter by a median 21% of their mean. A missed chain leaves a barrier too high, and a missed site too low. Searched twice as hard from another seed, 11 barriers under 2.8 eV moved by a mean of 7% (37% at worst). Higher ones are usually too high: 11 moved by a mean of 12% (39% at worst), mostly downwards. The RPA, at r²SCAN's structures, differed from 113 full shells' barriers by a mean of 4%, and VASP's r²SCAN from 14 barriers by 1%. In cells four times as large, 9 barriers at charge +1 moved by a mean of 1.4%, and 3 other saddles weren't found again. Real films have rarer and deeper traps, and other defects, than a few small cells do.", "film_alone": {"atoms_in_a_cell": {"Si": 28, "B": 24, "N": 54, "C": 8, "H": 10}, "density_g_per_cm3": 2.4, "r²SCAN_permittivity_at_Γ_as_a_median_of_three_cells": {"static": 6.78, "optical": 3.76}, "gap_at_Γ_eV": {"r²SCAN": 2.57, "r²SCAN+rVV10": 2.55, "PBEsol": 2.1, "HSE06": 3.32, "DD-PBE0": 4.23}, "flaws_summed_over_these_cells": {"Si with 3 bonds": 1, "Si with 5 bonds": 1, "B with 2 bonds": 1, "N with 4 bonds": 4, "C with 3 bonds": 2, "N with 2 bonds": 1, "B with 4 bonds": 2}}, "definitions": "A cell's barrier is the highest top on the lowest chain of hops found that takes the guest from its lowest site to a site at least 10 Å away, and counts from the lowest site. The search, in r²SCAN, pulled the guest from the low sites in many directions, ran elastic bands between some of them, converged the saddles that mattered, and relaxed to both sides of each. The other methods were run only at the first site and r²SCAN's one or two highest tops, so they can miss their own highest. It's that atom's own barrier, with no field and no other defect. The charge is the whole cell's, and the barrier has no correction for its images. The film's strain energy is that of its atoms as they stand, with the guest taken away, over the untouched film. Its lasting change compares the last site with the first, each emptied and relaxed. Two of the film's atoms count as bonded up to 0.33 Å over their covalent radii's sum, unless both are Si, Ge, B or P and they share two or more N, O or C neighbours. A bond is listed as broken or made only if their distance also changes by over 0.5 Å, and a metal's contacts with metals, Si or Ge aren't listed.", "this_charge's_mean_energy_over_the_stablest_at_mid-gap_eV": {"r²SCAN": 0.0, "HSE06": 0.07}, "methods_spread_percent_of_r²SCAN's": 6, "methods_agree_on_the_cells'_order": true, "rates": {"about": "log₁₀ of the rate a second of such a move, from each method's mean barrier, with an assumed prefactor of 10¹³ a second, no field, and the film and the charge unchanged. An error of 0.2 eV is 1.5 powers of ten at 400 °C.", "100 °C": {"r²SCAN": -51.6, "r²SCAN+rVV10": -51.8, "PBEsol": -55.6, "HSE06": -53.2, "DD-PBE0": -53.2, "r²SCAN's_slowest_and_fastest_cells": [-70.0, -31.2]}, "400 °C": {"r²SCAN": -22.8, "r²SCAN+rVV10": -22.9, "PBEsol": -25.0, "HSE06": -23.7, "DD-PBE0": -23.7, "r²SCAN's_slowest_and_fastest_cells": [-33.0, -11.5]}}, "by_cell": {"cell 1": {"search": "16 paths that a learned potential proposed, 1069 pulls (453 of them drawing together atoms of the film that had lost a bond) and 34 bands met 590 sites and 72 converged saddles, in 62,733 force calls, of which the last 7,777 gained little or nothing. It had gone on from a lower site that was found after it first ended.", "r²SCAN": {"lowest_site": {"film's_bonds_changed": {"broken": {"Si–N": 4, "B–C": 1}, "made": {"Si–C": 1, "Si–N": 2, "B–N": 1}}, "neighbours_Å": "N 2.11, N 2.14, N 2.16, Si 2.30, N 2.31, Si 2.37, N 2.43", "guest's_Bader_charge_e": 0.73, "cell's_moment_μB": 1.0, "guest's_Hirshfeld_moment_μB": 0.72, "highest_filled_level": {"over_the_film's_valence_edge_eV": 1.45, "share_on_the_guest": 0.51}, "film's_strain_energy_eV": 4.28, "atoms_within_3.6_Å_of_the_guest_xyz": "N 0.32 1.31 -1.63; N -1.57 1.32 0.60; N 0.64 -1.40 1.52; Si -1.54 -1.64 -0.48; N 1.06 1.52 1.37; Si -0.67 0.14 -2.27; N 2.14 -0.57 -1.00; H 1.23 0.97 2.21; H 1.80 -1.31 -1.60; Si -0.54 2.38 1.50; Si 1.99 0.99 -1.85; B -0.24 -2.44 1.85; N -0.88 -3.10 0.65; Si 2.18 -1.60 2.19; Si 2.61 2.23 0.81; Si -3.01 1.87 -0.19; C -3.33 -1.21 0.17"}, "highest_top": {"distance_from_the_lowest_site_Å": 2.4, "film's_bonds_changed_since_then": {"broken": {"Si–N": 3, "Si–C": 1}, "made": {"Si–N": 4}}, "neighbours_Å": "N 2.02, N 2.08, N 2.14, Si 2.25, N 2.62", "guest's_Bader_charge_e": 0.65, "cell's_moment_μB": 1.0, "guest's_Hirshfeld_moment_μB": 1.27, "highest_filled_level": {"over_the_film's_valence_edge_eV": 1.06, "share_on_the_guest": 0.42}, "lowest_empty_level": {"over_the_film's_valence_edge_eV": 2.16, "share_on_the_guest": 0.12}, "film's_strain_energy_eV": 4.87, "atoms_within_3.6_Å_of_the_guest_xyz": "N 1.16 -1.32 1.00; N -0.50 0.52 1.95; N -0.81 -0.27 -1.96; Si 0.04 -2.25 -0.06; N -2.60 0.30 -0.06; N 0.94 -1.97 -1.57; Si -2.10 0.98 1.47; Si 2.69 -0.68 0.06; B -0.18 -1.42 -2.39; Si -2.12 0.76 -1.72; N -1.24 2.26 -1.81; Si 1.06 -1.26 2.72; B -0.14 3.04 -1.32; C 2.57 1.66 -1.51; Si 0.45 1.36 3.13; N 3.26 0.80 0.86; N -1.91 2.65 1.25; B 2.96 1.92 -0.06; Si -3.23 -1.33 0.51; N 0.43 3.56 -0.18"}, "hops": [{"top_eV": 4.91, "neighbours_at_the_top_Å": "N 1.95, N 1.97, C 2.23, Si 2.25, Si 2.26", "next_site_eV": 0.9, "neighbours_there_Å": "C 1.87, N 2.10, N 2.22, Si 2.40, Si 2.47, Si 2.69", "guest_moves_Å": 3.0, "film's_largest_move_Å": 2.6, "lesser_sites_passed": 9}, {"top_eV": 6.15, "neighbours_at_the_top_Å": "N 2.02, N 2.08, N 2.14, Si 2.25, N 2.62", "next_site_eV": 3.04, "neighbours_there_Å": "N 1.99, N 2.11, N 2.14, N 2.17, Si 2.37, Si 2.47", "guest_moves_Å": 2.8, "film's_largest_move_Å": 2.0, "lesser_sites_passed": 4}, {"top_eV": 5.53, "neighbours_at_the_top_Å": "C 2.01, N 2.04, B 2.18, N 2.26", "next_site_eV": 1.69, "neighbours_there_Å": "N 1.93, C 2.14, Si 2.30, Si 2.30, N 2.35", "guest_moves_Å": 1.2, "film's_largest_move_Å": 2.0, "lesser_sites_passed": 9}, {"top_eV": 5.74, "top_is": "the highest point of a pull or a band, as no saddle converged", "neighbours_at_the_top_Å": "N 1.93, N 2.04, N 2.08, B 2.17, N 2.36, Si 2.36", "next_site_eV": 1.19, "neighbours_there_Å": "H 1.67, N 1.80, N 2.08, B 2.34, Si 2.36, N 2.43", "guest_moves_Å": 2.0, "film's_largest_move_Å": 2.6, "lesser_sites_passed": 3}, {"top_eV": 5.47, "neighbours_at_the_top_Å": "H 1.66, N 2.20, N 2.38, N 2.45, Si 2.50", "next_site_eV": 1.53, "neighbours_there_Å": "H 1.69, B 2.00, N 2.16, N 2.17, N 2.22, N 2.31", "guest_moves_Å": 7.5, "film's_largest_move_Å": 5.6, "lesser_sites_passed": 7}, {"top_eV": 5.27, "top_is": "the highest point of a pull or a band, as no saddle converged", "neighbours_at_the_top_Å": "N 1.97, N 2.05, N 2.13, B 2.22, Si 2.43, N 2.49", "next_site_eV": 3.87, "neighbours_there_Å": "N 1.93, N 1.99, N 2.01, B 2.21", "guest_moves_Å": 3.7, "film's_largest_move_Å": 3.3}], "film's_bonds_changed_at_the_end": {"broken": {"Si–N": 6, "Si–C": 1, "B–N": 1, "N–H": 1}, "made": {"Si–N": 9, "Si–C": 1, "B–H": 1}}, "lasting_change_in_the_film_eV": -2.46}}, "cell 2": {"search": "7 paths that a learned potential proposed, 373 pulls (127 of them drawing together atoms of the film that had lost a bond) and 14 bands met 265 sites and 41 converged saddles, in 20,488 force calls, of which the last 7,624 gained little or nothing.", "r²SCAN": {"lowest_site": {"film's_bonds_changed": {"broken": {"Si–N": 2, "B–C": 1, "B–N": 2}, "made": {"Si–N": 1, "B–N": 3}}, "neighbours_Å": "B 2.03, N 2.06, N 2.17, N 2.21, N 2.43, Si 2.54", "guest's_Bader_charge_e": 0.79, "cell's_moment_μB": 1.0, "guest's_Hirshfeld_moment_μB": 0.72, "lowest_empty_level": {"over_the_film's_valence_edge_eV": 1.81, "share_on_the_guest": 0.5}, "film's_strain_energy_eV": 1.76, "atoms_within_3.6_Å_of_the_guest_xyz": "B -0.02 2.03 0.06; N 0.04 1.60 -1.31; N -0.02 0.00 2.16; N -0.89 -1.95 0.54; N 0.40 -0.89 -2.23; Si 2.30 1.05 0.29; B 1.43 -0.01 2.29; Si 1.03 0.79 -2.44; H -1.73 1.61 -1.59; H -0.49 -1.07 -2.68; Si 0.24 -1.93 2.31; B -0.24 -3.02 -0.27; N 1.22 -2.80 -0.41; N 2.57 0.61 -1.68; N 0.09 3.23 0.81; B 3.06 -0.68 -1.20; N 1.88 -1.33 2.46; N 2.30 1.16 2.20; C 3.39 -0.48 0.27; Si 1.49 -2.35 -2.06; B -2.96 0.51 1.73; Si -0.86 1.00 3.30"}, "highest_top": {"distance_from_the_lowest_site_Å": 4.3, "film's_bonds_changed_since_then": {"made": {"Si–N": 1}}, "neighbours_Å": "B 2.06, N 2.09, N 2.28, H 2.31, N 2.42", "guest's_Bader_charge_e": 0.35, "cell's_moment_μB": 1.0, "guest's_Hirshfeld_moment_μB": 0.89, "highest_filled_level": {"over_the_film's_valence_edge_eV": 1.03, "share_on_the_guest": 0.6}, "lowest_empty_level": {"over_the_film's_valence_edge_eV": 2.15, "share_on_the_guest": 0.68}, "film's_strain_energy_eV": 0.77, "atoms_within_3.6_Å_of_the_guest_xyz": "B -1.24 0.36 -1.61; N -0.39 1.83 -0.95; N -0.17 -0.44 -2.23; H 2.05 -1.04 0.27; N -0.87 1.28 1.87; Si -1.52 2.02 0.36; Si 1.42 2.01 -0.96; N 2.18 -0.95 1.30; H -0.09 1.80 2.25; N -3.03 1.14 0.23; N 2.81 1.68 0.18; Si 2.89 0.64 1.56; N -2.62 0.62 -2.08; N 1.94 1.39 -2.56; B -0.36 -1.54 -3.18; Si 0.75 0.55 -3.44"}, "hops": [{"top_eV": 0.75, "neighbours_at_the_top_Å": "B 2.05, N 2.10, N 2.13, N 2.19, B 2.35, N 2.40, Si 2.62", "next_site_eV": 0.38, "neighbours_there_Å": "B 2.06, N 2.12, N 2.14, N 2.16, B 2.23, N 2.42", "guest_moves_Å": 0.2, "film's_largest_move_Å": 1.2}, {"top_eV": 1.92, "neighbours_at_the_top_Å": "N 2.12, N 2.12, B 2.26, Si 2.40, N 2.41, N 2.53", "next_site_eV": 1.14, "neighbours_there_Å": "N 1.87, N 2.10, H 2.31, Si 2.51", "guest_moves_Å": 0.7, "film's_largest_move_Å": 1.2}, {"top_eV": 4.49, "neighbours_at_the_top_Å": "N 2.07, N 2.17, Si 2.36, N 2.62", "next_site_eV": 3.84, "neighbours_there_Å": "N 2.07, N 2.23, N 2.25, Si 2.40, Si 2.45", "guest_moves_Å": 3.1, "film's_largest_move_Å": 1.4, "lesser_sites_passed": 2}, {"top_eV": 4.92, "neighbours_at_the_top_Å": "B 2.06, N 2.09, N 2.28, H 2.31, N 2.42", "next_site_eV": 3.92, "neighbours_there_Å": "B 1.95, N 2.11, N 2.37, Si 2.41, H 2.42, N 2.52", "guest_moves_Å": 1.4, "film's_largest_move_Å": 1.3}, {"top_eV": 4.88, "neighbours_at_the_top_Å": "B 2.16, N 2.18, N 2.27, N 2.33, B 2.35", "next_site_eV": 2.4, "neighbours_there_Å": "N 1.93, N 2.27, Si 2.42", "guest_moves_Å": 4.1, "film's_largest_move_Å": 1.8, "lesser_sites_passed": 4}, {"top_eV": 3.74, "top_is": "the highest point of a pull or a band, as no saddle converged", "neighbours_at_the_top_Å": "N 1.85, Si 2.33", "next_site_eV": 2.25, "neighbours_there_Å": "N 1.75, Si 2.27, N 2.27, Si 2.40", "guest_moves_Å": 2.0, "film's_largest_move_Å": 1.8}], "film's_bonds_changed_at_the_end": {"broken": {"Si–N": 2}, "made": {"Si–N": 1}}, "lasting_change_in_the_film_eV": -0.43}}, "cell 3": {"search": "12 paths that a learned potential proposed, 688 pulls (261 of them drawing together atoms of the film that had lost a bond) and 33 bands met 362 sites and 73 converged saddles, in 32,117 force calls, of which the last 2,315 gained little or nothing.", "r²SCAN": {"lowest_site": {"film's_bonds_changed": {"broken": {"Si–N": 3, "Si–C": 1, "B–N": 1, "N–H": 1}, "made": {"Si–N": 2, "N–H": 1}}, "neighbours_Å": "N 1.97, N 2.10, N 2.13, B 2.19, C 2.35, Si 2.41, Si 2.42", "guest's_Bader_charge_e": 0.44, "cell's_moment_μB": 1.0, "guest's_Hirshfeld_moment_μB": 0.7, "highest_filled_level": {"over_the_film's_valence_edge_eV": 0.77, "share_on_the_guest": 0.29}, "lowest_empty_level": {"over_the_film's_valence_edge_eV": 2.03, "share_on_the_guest": 0.5}, "film's_strain_energy_eV": 5.3, "atoms_within_3.6_Å_of_the_guest_xyz": "N -1.55 -0.04 -1.22; N -1.80 -0.22 1.06; N 1.38 -0.62 -1.50; B 1.81 -1.22 -0.20; C 2.19 -0.14 0.84; B -2.32 0.43 -0.09; Si 0.36 2.30 -0.59; Si 0.40 1.54 1.83; H 0.90 -1.35 -2.02; B 2.27 1.32 0.23; N 1.50 2.50 0.81; B -1.87 -0.20 2.45; Si -1.61 -0.58 -2.78; N 2.03 -2.65 -0.41; N -0.99 2.65 1.92; Si 2.14 -0.68 2.61; B 2.54 -0.29 -2.34; N -0.92 -1.06 3.18; N 0.99 0.60 3.28; N 1.05 2.53 -2.19; N -0.22 -3.32 1.09"}, "highest_top": {"distance_from_the_lowest_site_Å": 7.8, "film's_bonds_changed_since_then": {"broken": {"Si–N": 2, "B–N": 2}, "made": {"Si–N": 2, "B–N": 2}}, "neighbours_Å": "N 1.98, N 2.20, Si 2.34, Si 2.99", "guest's_Bader_charge_e": 0.5, "cell's_moment_μB": 1.0, "guest's_Hirshfeld_moment_μB": 1.68, "highest_filled_level": {"over_the_film's_valence_edge_eV": 0.49, "share_on_the_guest": 0.01}, "lowest_empty_level": {"over_the_film's_valence_edge_eV": 1.88, "share_on_the_guest": 0.56}, "film's_strain_energy_eV": 3.05, "atoms_within_3.6_Å_of_the_guest_xyz": "N 0.71 -0.29 1.82; N 0.66 -2.10 0.13; Si -1.96 0.11 1.27; B 1.08 -1.63 1.50; H 1.36 -2.20 -0.61; N -2.44 1.42 0.23; N -0.08 2.81 0.63; B -0.33 -0.19 2.92; N -0.74 1.99 -2.05; Si -1.40 2.60 -0.50; N -1.88 -0.90 -2.29; C -1.32 1.03 2.87; B -2.86 -1.31 -1.31; Si -1.77 0.75 -2.82"}, "hops": [{"top_eV": 1.7, "neighbours_at_the_top_Å": "N 2.07, N 2.10, B 2.19, C 2.31, Si 2.35, N 2.70", "next_site_eV": 1.19, "neighbours_there_Å": "N 2.02, B 2.24, N 2.28, N 2.28, C 2.34, Si 2.35, N 2.63", "guest_moves_Å": 1.1, "film's_largest_move_Å": 1.2, "lesser_sites_passed": 1}, {"top_eV": 2.38, "neighbours_at_the_top_Å": "N 2.00, N 2.16, N 2.36, B 2.40, Si 2.57", "next_site_eV": 0.72, "neighbours_there_Å": "N 2.10, B 2.11, N 2.23, N 2.29, N 2.35, Si 2.60, Si 2.61", "guest_moves_Å": 1.5, "film's_largest_move_Å": 0.9, "lesser_sites_passed": 2}, {"top_eV": 2.95, "neighbours_at_the_top_Å": "N 1.99, N 2.01, Si 2.30, N 2.48, Si 2.96", "next_site_eV": 0.68, "neighbours_there_Å": "N 2.09, N 2.09, Si 2.26, N 2.43, B 2.46, N 2.53", "guest_moves_Å": 2.8, "film's_largest_move_Å": 0.5, "lesser_sites_passed": 1}, {"top_eV": 1.73, "neighbours_at_the_top_Å": "N 2.11, N 2.18, N 2.25, Si 2.26, B 2.33, B 2.34", "next_site_eV": 0.41, "neighbours_there_Å": "N 2.09, N 2.19, Si 2.26, N 2.31, B 2.41", "guest_moves_Å": 0.2, "film's_largest_move_Å": 1.8}, {"neighbours_at_the_top_Å": "N 1.98, N 2.20, Si 2.34, Si 2.99", "next_site_eV": 1.16, "neighbours_there_Å": "N 2.08, N 2.09, N 2.16, B 2.19, B 2.21, N 2.29, Si 2.42", "guest_moves_Å": 6.4, "film's_largest_move_Å": 1.7, "lesser_sites_passed": 6}, {"top_eV": 2.25, "neighbours_at_the_top_Å": "N 2.02, N 2.11, N 2.14, B 2.26, N 2.34", "next_site_eV": 2.14, "neighbours_there_Å": "N 2.10, N 2.12, N 2.16, N 2.26, N 2.59", "guest_moves_Å": 1.4, "film's_largest_move_Å": 0.6}], "film's_bonds_changed_at_the_end": {"broken": {"Si–C": 1, "B–N": 2}, "made": {"Si–N": 2, "Si–B": 1, "B–N": 1}}, "lasting_change_in_the_film_eV": -0.46}}}, "doubts": ["Some of these results are doubtful; see the notes after them."], "notes_on_the_results": {"doubts": ["At the lowest site in cell 1, the guest binds to or undoes a flaw of the cell's own (C with 3 bonds, N with 4 bonds, Si with 3 bonds, Si with 5 bonds), which may hold some of the charge, and may be rarer in a real film.", "At the lowest site in cell 2, the guest binds to or undoes a flaw of the cell's own (N with 2 bonds), which may hold some of the charge, and may be rarer in a real film.", "In cell 2 a clearly lower chain also goes 10 Å, but was followed only as far as a shallow site, so the barrier may be too high.", "At the lowest site in cell 3, the guest binds to or undoes a flaw of the cell's own (B with 4 bonds, N with 4 bonds), which may hold some of the charge, and may be rarer in a real film."]}, "run_times": ["further relaxations at one charge, in r²SCAN at the searches' cutoff, in our DFT code, 3 runs (125 atoms): 186 to 220 s each on one H100.", "a stretch of the search for hops, in r²SCAN at the searches' cutoff, in our DFT code, 12 runs (125 atoms): 424 to 4,271 s each on one H100.", "searches for saddles and their ends with a learned potential, and not DFT, 8 runs (125 atoms): 200 to 676 s each on one shared H100.", "saddles from proposed paths, in r²SCAN at the searches' cutoff, in our DFT code, 4 runs (125 atoms): 443 to 976 s each on one H100.", "bands that could complete a lower chain, in r²SCAN at the searches' cutoff, in our DFT code, 4 runs (125 atoms): 68 to 251 s each on one H100.", "relaxations of the film with the guest taken out, in r²SCAN at the searches' cutoff, in our DFT code, 4 runs (124 atoms): 241 to 329 s each on 4 vCPUs (AMD EPYC 9755).", "single points in r²SCAN, with the search for lower states, in our DFT code, 13 runs (124 to 125 atoms): 41 to 880 s each on 8 vCPUs (AMD EPYC 9755).", "single points in r²SCAN, then r²SCAN+rVV10, then PBEsol, with the search for lower states, in our DFT code, 7 runs (125 atoms): 181 to 406 s each on 8 vCPUs (AMD EPYC 9755).", "single points in HSE06, then DD-PBE0, with the search for lower states, in our DFT code, 7 runs (125 atoms): 24 to 47 s each on one H100."]}